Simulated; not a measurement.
{"property": "the formation energy and dipole of a step, from a vicinal face", "crystal": "WSi₂, in the C11b structure", "terrace": "(110)", "step": "the step along [001]", "vicinal_face": "(310)", "PBEsol_sizes_ang": {"terraces' width": 4.53, "step's period": 7.82, "step's height": 2.27}, "series": ["The step along [001] on WSi₂(110), by the terraces' width", "The step along [001] between (110) terraces, on the (310) faces of C11b crystals, by the crystal"], "method": "Plane-wave PAW DFT in VASP 6.6.1, in r²SCAN+rVV10, PBEsol, RPBE and LDA, with the datasets Si and W_sv (made for PBE), a cutoff of 400 eV and 0.3 eV of first-order Methfessel–Paxton smearing, from which the energies are extrapolated to none. In rVV10, b is 11.95. PBEsol relaxed the atoms, keeping their symmetry, until no force passed 0.009 eV/Å, with rough real-space projectors and 21 k-points in the whole zone. Each method's energy is a single point on that structure, stretched to the method's own bulk lattice, on 99 k-points in PBEsol and as dense a mesh in the others. Each slab's energy includes a small correction for the truncation of its Ewald sum. The runs have no spin. There is no spin–orbit, zero-point or thermal term. No reconstruction was tried, though some real faces and edges have one.", "definitions": "A vicinal face is a regular staircase of terraces and steps, each one layer high. The step's energy is the face's energy less that of its terraces, for each period or length of step, so it includes the steps' interaction at this spacing. The terraces' part is read from a straight line through the energies of relaxed flat slabs of 4 to 11 layers, whose single points have 625 k-points, at as many W atoms for the area projected on the terrace. That fit, and the mean that gives the terrace's work function, weight the thicker slabs more. No edge with partly filled rows or swapped atoms was tried. The dipole is the fall in the work function from the flat terrace's, times the face's area for each period of step and the vacuum's permittivity, and is positive with its positive end outward. Each slab was cut from the bulk crystal with a centre of inversion, so that its two faces are alike, and no atom is held. Lengths are in Å, and atoms are listed from the outermost in. Neighbours are those within 3.13 Å as cut. An atom's move and the mean change in its distances to them are from the slab as cut. Its d centre is the mean energy of its filled d states, relative to the Fermi level.", "known_errors": "This method missed our check against 13 measured step energies, some of which are free energies at high temperature. r²SCAN+rVV10's median error was 17% (PBEsol 11%, LDA 14%, RPBE 41%), within our mark of 20%, but only 61% of clearly different pairs came in the right order, where we asked for 80%. Its eight values on Cu, Ag, Pt and Pb were all within 20%, and two on TiN(100) within 31%. On Nb(110) it was five times the measured value, whose surface probably held oxygen. Its dipoles were 28% under the measured one on Cu(111), and 76% under on Pt(111). In PBEsol tests, steps' energies on Cu(111), Cu(100), Ru(0001), Mo(110) and Ir(111) stayed within ±1.5% in slabs 16 to 24 Å thick. Al's were up to 17% higher at 18 Å than at 24 Å with a denser k-mesh and wider smearing, and their dipoles were up to 3.5 times as large, or of the other sign. From 24 to 36 Å, four of Al's then stayed within ±3%, though their dipoles still moved by 10 to 28%. One on Ir(110) varied by ±9% from 18 to 30 Å, one on Pb(100) by ±10% from 18 to 24 Å, and one on Pb(111) by ±13% from 18 to 36 Å. On wide terraces of Cu and Ag, a k-mesh 1.7 times as dense each way moved them by 1 to 3%. Relaxing in each method moved those on Cu, Ru, Mo and TiN(100) by at most 0.5%. None of 13 steps found a lower structure when shaken in a cell twice as long.", "step_energy_meV_per_period": {"r²SCAN+rVV10": 1360, "PBEsol": 1363, "RPBE": 1095, "LDA": 1391}, "step_energy_meV_per_ang": {"r²SCAN+rVV10": 174.4, "PBEsol": 174.3, "RPBE": 138.8, "LDA": 178.6}, "agreement": "The methods agree on its sign, and their range is 23% of their mean.", "changes_in_PBEsol's_energy_per_period_in_numerical_checks": {"a slab about 13 Å thick in place of 18": "+28 meV (2%)", "a k-mesh about 1.25 times as coarse each way": "-1 meV (0%)", "the two flat slabs of the nearest thicknesses in place of the line through all": "-11 meV (1%)"}, "trial_with_spin": "In r²SCAN+rVV10, on the relaxation's k-mesh and begun with 1 μB on each transition-metal atom, the thinner slab kept no moment over 0.05 μB.", "vicinal_face's_surface_energy_J_per_m2": {"r²SCAN+rVV10": 2.978, "PBEsol": 2.838, "RPBE": 2.34, "LDA": 2.904}, "vicinal_face's_work_function_eV": {"r²SCAN+rVV10": 4.77, "PBEsol": 4.72, "RPBE": 4.54, "LDA": 4.89}, "step_dipole_debye_per_period": {"r²SCAN+rVV10": -0.492, "PBEsol": -0.362, "RPBE": -0.401, "LDA": -0.351}, "change_in_PBEsol's_dipole_on_the_thinner_slab": "-0.002 debye (1%)", "in_PBEsol": {"missing_neighbours_per_period_beyond_the_terraces'": 6.0, "fall_in_the_step's_energy_by_relaxation_meV_per_period": 101, "slab": {"face": "(310)", "atoms": {"W": 16, "Si": 32}, "thickness_in_the_terrace's_layers": 8.0, "cell_ang": [[7.819, 0.0, 0.0], [3.909, 5.067, 0.0], [0.0, 0.0, 27.2]], "upper_face's_atoms_that_lack_neighbours": ["Si at 3.30 -0.12 21.18; 6 neighbours; moved by +0.04 -0.12 -0.02; bonds -0.3%", "Si at 0.61 -0.12 21.18; 6 neighbours; moved by -0.04 -0.12 -0.02; bonds -0.3%", "W at 5.86 -0.02 21.03; 6 neighbours; moved by +0.00 -0.02 -0.17; bonds -3.4%; d centre -2.25 eV", "Si at 3.25 3.04 20.18; 8 neighbours; moved by -0.01 +0.00 -0.01; bonds -1.1%", "Si at 8.48 3.04 20.18; 8 neighbours; moved by +0.01 +0.00 -0.01; bonds -1.1%", "W at 5.86 3.03 20.08; 8 neighbours; moved by +0.00 -0.01 -0.11; bonds -1.5%; d centre -2.48 eV"]}}, "terrace's_surface_energy_J_per_m2": {"r²SCAN+rVV10": 2.713, "PBEsol": 2.556, "RPBE": 2.132, "LDA": 2.613}, "terrace's_work_function_eV": {"r²SCAN+rVV10": 4.3, "PBEsol": 4.38, "RPBE": 4.17, "LDA": 4.56}, "bulk_lattices_ang": {"r²SCAN+rVV10": {"a": 3.209, "c": 7.799}, "PBEsol": {"a": 3.204, "c": 7.819}, "RPBE": {"a": 3.242, "c": 7.893}, "LDA": {"a": 3.194, "c": 7.792}}, "run_times": ["r²SCAN+rVV10 fit of a bulk lattice, in VASP (3 atoms): 1,597 s on 16 vCPUs (AMD EPYC).", "PBEsol fit of a bulk lattice, in VASP (3 atoms): 336 s on 16 vCPUs (AMD EPYC).", "RPBE fit of a bulk lattice, in VASP (3 atoms): 430 s on 16 vCPUs (AMD EPYC).", "LDA fit of a bulk lattice, in VASP (3 atoms): 586 s on 16 vCPUs (Intel Xeon).", "PBEsol relaxation of a slab, in VASP, 3 runs (33 to 48 atoms): 260 to 1,231 s each on 32 vCPUs (AMD EPYC).", "r²SCAN+rVV10 single point of a slab, in VASP, 3 runs (33 to 48 atoms): 293 to 5,245 s each on 32 vCPUs (AMD EPYC, Intel Xeon).", "PBEsol relaxation of a slab, in VASP, 7 runs (12 to 30 atoms): 367 to 2,693 s each on 16 vCPUs (AMD EPYC).", "r²SCAN+rVV10 single point of a slab, in VASP, 7 runs (12 to 30 atoms): 937 to 8,452 s each on 16 vCPUs (AMD EPYC, Intel Xeon).", "PBEsol single point of a slab, in VASP, 4 runs (33 to 48 atoms): 459 to 1,789 s each on 32 vCPUs (AMD EPYC, Intel Xeon).", "PBEsol single point of a slab, in VASP, 7 runs (12 to 30 atoms): 338 to 1,881 s each on 16 vCPUs (AMD EPYC).", "RPBE single point of a slab, in VASP, 2 runs (33 to 48 atoms): 724 to 1,084 s each on 32 vCPUs (Intel Xeon).", "RPBE single point of a slab, in VASP, 7 runs (12 to 30 atoms): 368 to 2,678 s each on 16 vCPUs (AMD EPYC, Intel Xeon).", "LDA single point of a slab, in VASP, 2 runs (33 to 48 atoms): 705 to 1,688 s each on 32 vCPUs (AMD EPYC).", "LDA single point of a slab, in VASP, 7 runs (12 to 30 atoms): 410 to 2,634 s each on 16 vCPUs (AMD EPYC)."]}